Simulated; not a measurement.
{"formula": "FrRa2Co2F9", "space_group": "R3m", "property": "refractive index and optical absorption", "method": {"name": "r²SCAN+U by independent particles, moved to HSE06's gap, without excitons, local fields, phonons or spin–orbit coupling", "program": "dft", "known_error": "We have no test on magnets, and in our tests on 54 other crystals with direct gaps over 1.2 eV, it missed the refractive index measured below the gap by 3% on average."}, "notes": ["In a magnet one shift for all transitions is crude, and those within an ion's own shell, which colour many such crystals, are missing.", "The onsets share the error of HSE06's gap. In our tests on 44 magnetic insulators of 3d metals, HSE06 missed the measured gap, mostly an edge of absorption, by 0.7 eV on average, and was usually too wide.", "Coordinates of k are in the reciprocal axes of the conventional cell.", "The remaining notes are on the crystal's structure and ground state.", "Nearly all the compounds of Fr and Ra from which the hull is built are copies of like elements' compounds, so a missing competing phase is likelier than usual.", "In our tests on five chlorides and bromides, the gap in r²SCAN with a U was up to 1.5 eV too narrow. We have tested no fluoride, whose gap may be several eV too narrow.", "r²SCAN+U can choose the wrong magnetic order, or give one to a crystal that really has none."], "structure": {"cell": {"a": 6.012, "c": 21.69}, "sites": [["Fr", "3a", 0, 0, 0], ["Ra", "3a", 0, 0, 0.2151], ["Ra", "3a", 0, 0, 0.4229], ["Co", "3a", 0, 0, 0.6074], ["Co", "3a", 0, 0, 0.8256], ["F", "9b", 0.1591, 0.8409, 0.544], ["F", "9b", 0.1643, 0.8357, 0.3174], ["F", "9b", 0.1659, 0.8341, 0.7804]], "relaxed_in": "r²SCAN+U (U = 2.3 eV on Co)", "starting_structure": "a guess, made by putting other elements into another crystal's structure, with its cell estimated from like compounds, by learned potentials and a fit to DFT's volumes"}, "values": {"refractive_index_at_long_wavelengths": 1.61, "electronic_permittivity": 2.59, "refractive_index_at_589_nm": 1.62, "birefringence_at_long_wavelengths": 0.009, "birefringence_at_589_nm": 0.009, "abbe_number": 79, "onset_of_direct_absorption_at_1_per_μm_eV": 6.04, "onset_above_band_gap_eV": 0.89, "onset_of_direct_absorption_at_10_per_μm_eV": 7.09, "direct_absorption_at_589_nm_per_μm": 0, "efficiency_of_an_ideal_solar_cell_0.5_μm_thick_by_direct_absorption_percent": 0.0}, "ground_state": {"method": "r²SCAN+U", "program": "dft", "energy_above_hull_meV_per_atom": 7, "magnetic_order": "ferrimagnetic"}, "notes_on_the_results": {"notes": ["Every transition is moved up by 1.14 eV, which makes the least direct gap 5.21 eV, as in HSE06. The band gap in HSE06 is 5.15 eV, and without a phonon or the flip of a spin nothing is absorbed between the two.", "The transition across r²SCAN+U's least direct gap, at the zone-boundary point k = (0, 0, 1.5), is forbidden or nearly so: its Kane energy 2|p|²/m is under 0.01 eV. No transition at that point up to 3.0 eV higher has a mean Kane energy of 1 eV.", "Direct absorption that is under 1 per μm, but can still matter in a thick piece, begins at the least direct gap of 5.21 eV.", "Some polarisation reaches 1 per μm at 6.03 eV, and each has done so by 6.18 eV. But they don't all reach it at once until 7.01 eV. By axis, it is first reached at 6.03 eV across c and 6.17 eV along c.", "Up to 12 eV, the mean ε₂, smoothed by 0.1 eV, has a peak of 0.49 at 7.3 eV.", "The remaining notes are on the crystal's structure and ground state.", "Its opposed Co moments are equal, as in an antiferromagnet, and it counts as ferrimagnetic only because no symmetry relates their sites."]}, "run_times": {"this_property": ["HSE06 single point with band energies (14 atoms, 25 k-points, bands at 5 k-points, spin-polarised): 50 s on 32 vCPUs (Intel Xeon).", "r²SCAN+U single point with independent-particle optics, 2 runs (14 atoms, 196 k-points, spin-polarised): 3.5 min (1 k-point for the optics, 47 empty bands) and 29 min (67 empty bands, k·p interpolation between the k-points) on 4 vCPUs (Intel Xeon).", "Together these used 2.6 vCPU-hours."]}}